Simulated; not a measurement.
{"formula": "Pt4GeSi3", "space_group": "Pm", "property": "relaxed structure and formation energy", "method": {"name": "r²SCAN", "program": "our DFT code", "known_error": "On alloys and other crystals with few anions or none in our tests, it missed measured formation enthalpies by 0.05 eV per atom and volumes by 1.5% on average. Its competing phases and elements may have used any of our builds. Put on one zero, their energies agreed within 0.13 meV per atom in nine of ten, but about one magnetic run in fifty ended in another state."}, "notes": ["A learned potential took the relaxation's first steps, and DFT finished it. No distortion of lower symmetry was looked for, except any that an order of spins or orbitals brings, so the crystal may be unstable against one.", "The values with spin–orbit coupling rest on a further run, with no atom moved. All the others leave it out. In our tests on six compounds, our DFT code and VASP differed by 0.01 eV per atom on average in the coupling's effect on the formation energy.", "The hull is built from a list of measured and predicted phases of these elements, in the same method. Most of those were relaxed by a learned potential and then loosely by DFT, which in a few left the potential's cell as it was.", "In our tests the cohesive energies of 22 transition metals missed by 0.4 eV per atom on average, and a compound carries its elements' errors in proportion.", "The states at the Fermi level are averaged over about 0.1 eV.", "A label such as Pt1 counts that element's sites, in the structure's order.", "The formation energy is relative to fcc Pt, diamond Ge and diamond Si.", "Our list of phases has no other structure of this formula, so none was compared."], "values": {"formation_energy_eV_per_atom": -0.631, "energy_above_hull_meV_per_atom": 11, "cohesive_energy_eV_per_atom": 5.71, "band_gap_eV": 0.0, "states_at_fermi_level_per_eV_per_atom": 0.23, "unenhanced_sommerfeld_coefficient_mJ_per_K2_per_mol_of_atoms": 0.54, "density_g_per_cm3": 12.61, "volume_Å3_per_atom": 15.43, "magnetic_order": "none", "formation_energy_with_spin_orbit_eV_per_atom": -0.603, "band_gap_with_spin_orbit_eV": 0.0, "states_at_fermi_level_with_spin_orbit_per_eV_per_atom": 0.24, "dimensions_of_bonding": 3, "is_polar": true, "nearest_neighbours_Å": {"Pt–Si": 2.4, "Pt–Ge": 2.5}, "neighbours": {"Pt1 and Pt2": "5 Si at 2.41 to 2.69 Å, 1 Ge at 2.50 to 2.59 Å and 4 Pt at 2.86 to 3.01 Å", "Pt3": "4 Si (1 at 2.41, 2 at 2.44 and 1 at 2.56 Å), 2 Ge at 2.69 Å and 4 Pt (1 at 2.85, 1 at 3.00 and 2 at 3.01 Å)", "Pt4": "4 Si (1 at 2.40, 1 at 2.62 and 2 at 2.63 Å), 2 Ge at 2.51 Å and 4 Pt (1 at 2.85, 2 at 2.90 and 1 at 3.00 Å)", "Ge": "6 Pt at 2.50 to 2.69 Å and 2 Si at 2.92 Å", "Si1": "6 Pt at 2.41 to 2.63 Å", "Si2": "6 Pt at 2.41 to 2.68 Å and 2 Ge at 2.92 Å", "Si3": "6 Pt at 2.40 to 2.69 Å"}, "shortest_distances_of_other_pairs_Å": {"Si–Si": 2.91, "Ge–Ge": 3.63}, "lowest_mixture_of_other_formulas": [{"formula": "Pt6Si5", "space_group": "P2_1/m", "share_of_atoms": 0.458, "formation_energy_eV_per_atom": -0.713, "structure_is_from": "the Materials Project"}, {"formula": "PtSi", "space_group": "Pnma", "share_of_atoms": 0.333, "formation_energy_eV_per_atom": -0.69, "structure_is_from": "the Materials Project"}, {"formula": "Pt2Ge3", "space_group": "Pnma", "share_of_atoms": 0.208, "formation_energy_eV_per_atom": -0.408, "structure_is_from": "the Materials Project"}], "energy_above_that_mixture_meV_per_atom": 11}, "structure": {"cell": {"a": 5.665, "b": 3.627, "c": 6.008, "beta": 90.14}, "sites": [["Pt", "1a", 0, 0, 0], ["Pt", "1a", 0.4933, 0, 0.8995], ["Pt", "1b", 0.0166, 0.5, 0.4003], ["Pt", "1b", 0.5035, 0.5, 0.5235], ["Ge", "1a", 0.6855, 0, 0.2916], ["Si", "1a", 0.1851, 0, 0.6217], ["Si", "1b", 0.3231, 0.5, 0.1217], ["Si", "1b", 0.8233, 0.5, 0.7856]], "relaxed_in": "r²SCAN", "before_relaxation": {"source": "a calculated one from the Open Quantum Materials Database", "space_group": "Pm", "cell": {"a": 5.711, "b": 3.649, "c": 6.048, "beta": 90.15}, "sites": [["Pt", "1a", 0, 0, 0], ["Pt", "1a", 0.4931, 0, 0.8973], ["Pt", "1b", 0.0116, 0.5, 0.4005], ["Pt", "1b", 0.498, 0.5, 0.5217], ["Ge", "1a", 0.6821, 0, 0.2906], ["Si", "1a", 0.1822, 0, 0.6207], ["Si", "1b", 0.3184, 0.5, 0.1194], ["Si", "1b", 0.8186, 0.5, 0.7857]]}}, "notes_on_the_results": {"notes": ["The relaxed crystal is itself among the listed phases, one from OQMD.", "No lower state came from starting with parallel spins.", "Its electrons could fill whole bands, but these overlap the next by at least 1.71 eV."]}, "run_times": {"relaxation_and_ground_state": ["The learned potential PET-MAD, first guess at the structure, which DFT may not use (8 atoms): 19 s on 4 vCPUs (AMD EPYC).", "Our DFT code, r²SCAN single point, 4 runs (8 atoms): from 14 s (240 k-points, light settings) to 28 s (240 k-points, spin-polarised, light settings) on 4 vCPUs (AMD EPYC), summing to 79 s.", "Our DFT code, r²SCAN single point (8 atoms, 720 k-points): 12 s on 16 vCPUs (AMD EPYC).", "Our DFT code, r²SCAN relaxation, 2 runs (8 atoms): 15 s (320 k-points, 7 steps) and 21 s (720 k-points, 5 steps) on 16 vCPUs (AMD EPYC).", "Our DFT code, r²SCAN single point with band energies (8 atoms, 350 k-points, bands at 486 k-points): 15 s on 16 vCPUs (AMD EPYC).", "Our DFT code, r²SCAN single point with density of states (8 atoms, 160 k-points, 1,280-point k-mesh for the density of states): 10 s on 16 vCPUs (AMD EPYC).", "Our DFT code, r²SCAN+SOC single point with density of states (8 atoms, 160 k-points, 1,280-point k-mesh for the density of states): 54 s on 16 vCPUs (AMD EPYC).", "Together these used 40 vCPU-minutes."]}}